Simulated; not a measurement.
{"formula": "Au4InBiSb2", "space_group": "I4/mmm", "property": "optical response and colour of a metal", "method": {"name": "r²SCAN", "program": "dft", "known_error": "In our tests on 21 metals, its reflectance near 633 nm missed the measured one by 4 percentage points in the median, but by 19 to 28 in copper, TiN and AuAl₂, and in an earlier test by 38 in VN."}, "notes": ["The spectrum is that of independent particles, without local fields or spin–orbit coupling. The free electrons' damping isn't calculated, but taken as 0.1 eV. The transitions between bands are smeared by 0.1 eV, and their lifetimes, which would smooth peaks and dips, are left out.", "A reflectance is a flat surface's at normal incidence, and the colour is that of its mirror reflection in daylight. They and ε are means over polarisations. The film is free-standing and has that mean ε, and the sunlight is AM1.5G. The sphere is far smaller than the wavelength, and a value for a range is a mean over photon energy.", "r²SCAN puts the filled d bands of Au too high, so any transitions from them begin too low, in a true metal by some tenths of an eV.", "The lowest plasmon is taken as the first energy at which ε₁ rises through zero with an ε₂ under 2, or under 5 if that zero is sharp. The strongest peak of energy loss can lie far higher. Over 8 eV ε₁ often grazes zero, so the plasmon can be many eV wide, and another zero could have counted. Its energy hasn't been tested against measurement."], "values": {"unscreened_plasma_energy_of_free_electrons_eV": 7.98, "least_unscreened_plasma_energy_over_polarisations_eV": 7.48, "polarisation_of_plasmon_and_onset": "none, as they are those of the mean ε", "lowest_plasmon_eV": 9.76, "interband_onset_eV": null, "reflectance_percent": {"450 nm": 83, "550 nm": 80, "633 nm": 80, "650 nm": 80}, "permittivity_at_633_nm": {"ε1": -27, "ε2": 22}, "interband_ε2": {"0.5 eV": 134, "0.75 eV": 62, "1 eV": 47, "1.25 eV": 32, "1.5 eV": 26, "2 eV": 21, "3 eV": 6.1, "5 eV": 3.1}, "plasmonic_quality_−ε1/ε2_at_633_nm": 1.2, "colour_CIELAB": {"L*": 92, "a*": 0, "b*": -2, "C*": 2}, "sunlight_absorbed_by_an_opaque_piece_percent": 16, "daylight_through_a_10_nm_film_percent": 15, "width_of_hyperbolic_range_eV": 0.0, "absorption_of_a_small_sphere_in_water_um2_per_um3": {"400 to 700 nm": 7.2, "700 to 1350 nm": 1.7}, "mean_interband_ε2_from_800_to_2500_nm": 51}, "structure": {"cell": {"a": 5.745, "c": 11.462}, "sites": [["Au", "4c", 0, 0.5, 0], ["Au", "4e", 0, 0, 0.2424], ["In", "2a", 0, 0, 0], ["Bi", "2b", 0, 0, 0.5], ["Sb", "4d", 0, 0.5, 0.25]], "relaxed_in": "r²SCAN", "starting_structure": "a calculated one from the Alexandria database"}, "ground_state": {"method": "r²SCAN", "program": "dft", "energy_above_hull_meV_per_atom": 39, "magnetic_order": "none"}, "notes_on_the_results": {"notes": ["The free electrons' plasma energy is 7.98 eV (8.2 across c and 7.5 along c). With the transitions between bands, the lowest plasmon lies at 9.76 eV, where the mean ε₁ rises through zero and ε₂, with the free electrons' part, is 1.3.", "The mean ε₂ of the transitions between bands is already over 1 at 0.3 eV, the lowest energy that is looked at, so no onset is given. A clear window, in which it stays under 1 just above the plasmon, is looked for only where the plasmon lies under 5 eV.", "At 633 nm, depending on the polarisation, it reflects 79% across c and 82% along c, a contrast of 3 points.", "The absorption of a small sphere of it in water has no strong, clear peak between 0.5 and 5 eV, but rises to 169 μm² per μm³ by 5 eV. The sphere's plasmon needs ε₁ near −3.5 and a small ε₂."]}, "run_times": {"this_property": ["r²SCAN single point with independent-particle optics (8 atoms, 392 k-points, 196-point k-mesh for the optics, 125 bands, k·p interpolation between the k-points): 74 s on 4 vCPUs (AMD EPYC)."]}}